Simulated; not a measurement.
{"formula": "Ag3IrO4", "space_group": "P4_122", "property": "orbital make-up of the electronic states", "method": {"name": "r²SCAN, with Löwdin's projections of the states", "program": "our DFT code", "known_error": "In our tests on 61 crystals, our DFT code and VASP agreed within 0.05 eV on a centre and 1 point on a share nine times in ten, but another choice of orbitals often changes a share by 10 to 60% of itself, and typically moves a centre by 0.1 eV, or by 0.3 for an early metal's d and 0.7 for a metal's p."}, "notes": ["Our DFT code projects the states on free atoms' orbitals, made orthogonal by Löwdin's method, and our own script averages over energy, so counts and shares are approximate.", "A shell's centre is the mean energy of the middle 80% of its filled states, over all its element's atoms, and its marks are the means around their 10% and 90% points. Its count includes its share of the bonds, so a formally empty shell has one too.", "What a shell has below the lowest energy that is counted, as in the 2s bands of N, O and F, is left out, so its count can be short.", "Energies are from the valence-band top, and states are counted down to −12 eV. A shell may have gaps between its marks, so its centre is a mean and needn't be a level. Weight in a distant band can pull a mark far out, and the centre too.", "The shares of the highest filled and the lowest empty state are means over any states that are degenerate with them. Those within 0.3 eV can differ, since a flatter band nearby can outweigh that state.", "The rest of the states lies in shells that aren't named, such as most elements' outer s, or in no orbital, as between the atoms. Most metals' empty p shells aren't projected on, so their neighbours' counts and shares take in part of that weight.", "These states are calculated without spin–orbit coupling, which would split Ir 5d, and could mix or swap the make-up of the band edges.", "The remaining notes are on the crystal's structure and ground state.", "With spin–orbit coupling a gap in r²SCAN is usually too narrow, so it needn't be nearer the real one than the gap without.", "The magnetic orders were compared without spin–orbit coupling, which is strong on Ir, and can change which is lowest.", "r²SCAN can choose the wrong magnetic order, or give one to a crystal that really has none."], "caution": "The crystal's structure or ground state is in some doubt; see the notes after the results.", "values": {"filled_shells": {"Ag 4d": {"electrons_per_atom": 9.8, "centre_eV": -3.04, "lower_mark_eV": -4.8, "upper_mark_eV": -1.6}, "Ir 5d": {"electrons_per_atom": 6.4, "centre_eV": -4.08, "lower_mark_eV": -7.4, "upper_mark_eV": -0.4}, "O 2p": {"electrons_per_atom": 4.9, "centre_eV": -4.26, "lower_mark_eV": -7.1, "upper_mark_eV": -1.0}}, "shares_within_0.3_eV_of_the_valence_band_top_percent": {"Ir 5d": 41, "O 2p": 38, "Ag 4d": 13, "the rest": 8}, "shares_within_0.3_eV_of_the_conduction_band_bottom_percent": {"Ir 5d": 43, "O 2p": 39, "Ag 4d": 9, "the rest": 9}, "shares_of_the_highest_filled_state_percent": {"Ir 5d": 46, "O 2p": 38, "Ag 4d": 9, "the rest": 7}, "shares_of_the_lowest_empty_state_percent": {"Ir 5d": 41, "O 2p": 34, "Ag 4d": 11, "the rest": 14}}, "structure": {"cell": {"a": 7.225, "c": 8.277}, "sites": [["Ag", "4a", 0, 0.186, 0], ["Ag", "4a", 0, 0.7513, 0], ["Ag", "4b", 0.5, 0.7984, 0], ["Ir", "4b", 0.5, 0.2779, 0], ["O", "8d", 0.0852, 0.3122, 0.7404], ["O", "8d", 0.3072, 0.473, 0.9858]], "relaxed_in": "r²SCAN", "starting_structure": "a calculated one from the Alexandria database"}, "ground_state": {"method": "r²SCAN", "program": "our DFT code", "energy_above_hull_meV_per_atom": 54, "magnetic_order": "antiferromagnetic"}, "notes_on_the_results": {"notes": ["The remaining notes are on the crystal's structure and ground state.", "Without a U, the gap in r²SCAN of a compound with moments on an open d shell can be several times too narrow."]}, "run_times": {"this_property": ["Our DFT code, r²SCAN single point with density of states (64 atoms, 36 k-points, 252-point k-mesh for the density of states, spin-polarised): 32 min on 16 vCPUs (Intel Xeon)."]}}